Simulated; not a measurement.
{"formula": "CsFeO4", "space_group": "Pnma", "property": "relaxed structure and formation energy", "method": {"name": "r²SCAN+U (U = 2.5 eV on Fe)", "program": "dft", "known_error": "On oxides and halides with a U in our tests, it missed measured formation enthalpies by 0.03 eV per atom and volumes by 1% on average. Its competing phases and elements may have used any of our builds. Put on one zero, their energies agreed within 0.13 meV per atom in nine of ten, but about one magnetic run in fifty ended in another state."}, "notes": ["The hull is built from a list of measured and predicted phases of these elements, in the same method. Most of those were relaxed by a learned potential and then loosely by DFT, which in a few left the potential's cell as it was.", "The energies of the metals with a U, and of O₂, F₂ and Cl₂, each have a shift that is fitted to measured formation enthalpies.", "A label such as O1 counts that element's sites, in the structure's order.", "The formation energy is relative to bcc Cs, Fe's fitted energy and O₂'s fitted energy.", "Our list of phases has no other structure of this formula, so none was compared.", "In our tests on oxides, the gap in r²SCAN with a U missed measured ones by 0.5 eV on average, and was about as often too wide as too narrow.", "r²SCAN+U can choose the wrong magnetic order, or give one to a crystal that really has none."], "caution": "Some of these results are doubtful; see the notes after them.", "structure": {"cell": {"a": 10.039, "b": 5.686, "c": 7.956}, "sites": [["Cs", "4c", 0.1952, 0.25, 0.1494], ["Fe", "4c", 0.0405, 0.25, 0.7092], ["O", "4c", 0.1291, 0.25, 0.5417], ["O", "4c", 0.3842, 0.25, 0.8332], ["O", "8d", 0.075, 0.0205, 0.819]], "relaxed_in": "r²SCAN+U (U = 2.5 eV on Fe)", "before_relaxation": {"source": "a guess, made by putting other elements into another crystal's structure, and relaxing or resizing it with learned potentials", "space_group": "Pnma", "cell": {"a": 10.096, "b": 5.879, "c": 8.021}, "sites": [["Cs", "4c", 0.1834, 0.25, 0.1565], ["Fe", "4c", 0.048, 0.25, 0.7081], ["O", "4c", 0.142, 0.25, 0.5462], ["O", "4c", 0.3942, 0.25, 0.8448], ["O", "8d", 0.0781, 0.0282, 0.8195]]}}, "values": {"formation_energy_eV_per_atom": -0.886, "energy_above_hull_meV_per_atom": 351, "band_gap_eV": 0.3, "gap_is_direct": false, "least_direct_gap_eV": 0.34, "density_g_per_cm3": 3.7, "volume_Å3_per_atom": 18.92, "magnetic_order": "ferromagnetic", "kind_of_order_is_decided_in_this_method": true, "net_moment_μB_per_formula_unit": 1.0, "dimensions_of_bonding": 3, "is_polar": false, "nearest_neighbours_Å": {"Fe–O": 1.6, "Cs–O": 3.08}, "neighbours": {"Cs": "12 O at 3.08 to 3.45 Å", "Fe": "4 O (2 at 1.60 and 2 at 1.61 Å) [FeO₄ tetrahedron]", "O1": "1 Fe at 1.60 Å and 3 Cs (1 at 3.19 and 2 at 3.45 Å)", "O2": "1 Fe at 1.60 Å and 3 Cs (1 at 3.15 and 2 at 3.29 Å)", "O3": "1 Fe at 1.61 Å and 3 Cs (1 at 3.08, 1 at 3.13 and 1 at 3.17 Å)"}, "shortest_distances_of_other_pairs_Å": {"Cs–Fe": 3.83}, "lowest_mixture_of_other_formulas": [{"formula": "CsO2", "space_group": "C2/c", "share_of_atoms": 0.5, "formation_energy_eV_per_atom": -1.056, "structure_is_from": "our own calculations"}, {"formula": "Fe2O3", "space_group": "R-3c", "share_of_atoms": 0.417, "formation_energy_eV_per_atom": -1.703, "structure_is_from": "the Materials Project"}, {"formula": "O2", "share_of_atoms": 0.083}], "energy_above_that_mixture_meV_per_atom": 351}, "notes_on_the_results": {"notes": ["DFT reaches this structure both by itself and after a learned potential has taken the relaxation's first steps. No distortion of lower symmetry was looked for, except any that an order of spins or orbitals brings, so the crystal may be unstable against one.", "In its magnetic order, a distortion shifts atoms by up to 0.03 Å, which is averaged out in the structure that is given.", "Occupations of the d shells' natural orbitals, out of 1 for each spin, with U = 2.5 eV on Fe: Fe, majority 0.99, 0.69, 0.60 × 2, 0.57 and minority 0.54 × 3, 0.53, 0.48.", "The electrons with a U may settle in several states, and this is the lowest that a search found in this cell.", "The band gap is indirect, from the zone-boundary point k = (0.5, 0.5, 0) to a point near k = (0, 0, 0.4). Both edges of the gap belong to the majority spin. The least direct gap within one spin lies at a point near k = (0.04, 0.42, 0.1). Here k is in the reciprocal axes of the conventional cell."]}, "run_times": {"relaxation_and_ground_state": ["The learned potential PET-OMat, first guess at the structure, which DFT may not use (24 atoms): 12 s on 4 vCPUs (AMD EPYC).", "r²SCAN+U single point, 17 runs (24 atoms): from 25 s (36 k-points, light settings) to 4.8 min (24 k-points, spin-polarised) on 4 vCPUs (Intel Xeon), summing to 25 min.", "r²SCAN+U single point, 18 runs (spin-polarised): from 11 s (24 atoms, 36 k-points, light settings) to 2.2 min (24 atoms, 54 k-points, light settings) on 16 vCPUs, summing to 14 min.", "r²SCAN+U search for the lowest filling of the orbitals, 6 runs (24 atoms, 8 k-points, spin-polarised, light settings): 50 s to 22 min each on 4 vCPUs (Intel Xeon), summing to 77 min.", "r²SCAN+U relaxation, 9 runs (spin-polarised): from 28 s (24 atoms, 24 k-points, 5 steps) to 4.5 min (24 atoms, 96 k-points, 3 steps) on 16 vCPUs (Intel Xeon), summing to 14 min.", "r²SCAN+U single point with band energies, 2 runs (24 atoms, 96 k-points, spin-polarised): 45 s (bands at 38 k-points) and 57 s (bands at 74 k-points) on 16 vCPUs (Intel Xeon).", "Together these used 15 vCPU-hours."]}}